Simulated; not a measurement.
{"formula": "BaAu11In", "space_group": "C2/m", "property": "Mössbauer parameters", "of": {"nucleus": "197Au"}, "method": {"name": "r²SCAN", "program": "dft", "known_error": "Those of linear gold(I) were 11 to 38% too small, and those of square-planar gold(III) up to 1.9 mm/s off, most of all where the measured one is near zero."}, "notes": ["Spin–orbit coupling is left out, which can move the gradients at and beside Au and In. In our tests it moved some heavy elements' by next to nothing, and Bi's in Bi₂Se₃ by over half."], "structure": {"cell": {"a": 5.599, "b": 12.821, "c": 7.729, "beta": 109.55}, "sites": [["Ba", "2a", 0, 0, 0], ["Au", "2c", 0, 0, 0.5], ["Au", "4e", 0.25, 0.25, 0], ["Au", "8j", 0.0988, 0.3897, 0.2222], ["Au", "8j", 0.1529, 0.1793, 0.3456], ["In", "2d", 0, 0.5, 0.5]], "relaxed_in": "r²SCAN", "starting_structure": "a calculated one from the Alexandria database"}, "values": {"sites": {"Au1": {"isomer_shift_mm_per_s": null, "quadrupole_splitting_mm_per_s": 0.89, "Vzz_1e21_V_per_m2": 7.92, "asymmetry": 0.61, "Vzz_axis": "at 50° to its shortest bond (to In)"}, "Au2": {"isomer_shift_mm_per_s": null, "quadrupole_splitting_mm_per_s": 2.94, "Vzz_1e21_V_per_m2": 25.9, "asymmetry": 0.66, "Vzz_axis": "at 71° to its shortest bond (to Au)"}, "Au3": {"isomer_shift_mm_per_s": null, "quadrupole_splitting_mm_per_s": -2.04, "Vzz_1e21_V_per_m2": -19.0, "asymmetry": 0.22, "Vzz_axis": "at 27° to its shortest bond (to Au)"}, "Au4": {"isomer_shift_mm_per_s": null, "quadrupole_splitting_mm_per_s": -1.43, "Vzz_1e21_V_per_m2": -12.5, "asymmetry": 0.7, "Vzz_axis": "at 24° to its shortest bond (to Au)"}}}, "ground_state": {"method": "r²SCAN", "program": "dft", "energy_above_hull_meV_per_atom": 21, "magnetic_order": "none"}, "notes_on_the_results": {"notes": ["The parameters are for atoms at rest. Velocities are for the γ ray of 77.3 keV. The splitting has the sign of eQVzz, for the ground level's tabulated quadrupole moment Q of +547 mb (Stone, IAEA, INDC(NDS)-0833, 2021). A site's number counts its element's sites in the structure's order.", "At Au1 the isomer shift comes out as +0.25 mm/s.", "At Au2 the isomer shift comes out as +0.59 mm/s.", "At Au3 the isomer shift comes out as +1.09 mm/s.", "At Au4 the isomer shift comes out as +0.62 mm/s.", "By Löwdin's projections in the DFT code, Au2's d orbitals hold 9.74 electrons, and dxy + dx²−y² − (dxz + dyz)/2 − dz² is −0.01, with z along the axis of Vzz; Au3's d orbitals hold 9.73 electrons, and dxy + dx²−y² − (dxz + dyz)/2 − dz² is +0.04, with z along the axis of Vzz; Au4's d orbitals hold 9.79 electrons, and dxy + dx²−y² − (dxz + dyz)/2 − dz² is +0.02, with z along the axis of Vzz. These counts move charge from anions to cations, so they compare only between sites with like neighbours, and to about 0.03 electron. A positive imbalance makes Vzz more positive, but uneven p orbitals, which aren't counted, often outweigh it.", "The isomer shift is against a source in Pt, from the density at the nucleus by a straight line that is fitted to the measured shifts of 12 sites. It misses those by nearly a fifth of their range, so the shift isn't given as a value."]}, "run_times": {"this_property": ["r²SCAN single point with electric field gradients (13 atoms, 756 k-points): 55 s on 16 vCPUs (Intel Xeon).", "r²SCAN single point with electric field gradients on a coarser k-mesh as a check (13 atoms, 375 k-points): 47 s on 4 vCPUs (Intel Xeon).", "r²SCAN single point (13 atoms, 360 k-points): 52 s on 16 vCPUs (Intel Xeon).", "Together these used 32 vCPU-minutes."]}}